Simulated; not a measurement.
{"formula": "FeZrCl6", "space_group": "C2/c", "property": "electric field gradients and quadrupole couplings", "method": {"name": "r²SCAN+U+rVV10 (U = 2.5 eV on Fe)", "program": "dft", "known_error": "In our tests on 74 crystals, none a known magnet or with a U, 83 quadrupole couplings lay typically 10% from the measured ones, but small ones can be far off, and in four salts with nearly degenerate d orbitals Fe's Mössbauer splittings were mostly 1.6 to 3 times too large."}, "notes": ["The gradients are for atoms at rest. Vzz is the tensor's principal value of largest size. A coupling is the size of eQVzz/h, for the isotope's tabulated quadrupole moment Q (Stone, IAEA, INDC(NDS)-0833, 2021). A site's number counts its element's sites in the structure's order.", "The gradients are those of the magnetic state, whose order, uneven filling of the orbitals or slight distortion can give a site a gradient or an asymmetry that the structure's symmetry forbids. Where it makes a site's atoms differ, the largest is given. An NQR line leaves out the hyperfine field of that order, which would split it.", "The remaining notes are on the crystal's structure and ground state.", "The crystal's structure is within 0.1 Å of space group P-31c.", "In our tests on five chlorides and bromides, the gap in r²SCAN with a U was up to 1.5 eV too narrow.", "r²SCAN+U+rVV10 can choose the wrong magnetic order, or give one to a crystal that really has none.", "With a U, an order of the d orbitals can distort a crystal far more than it really does."], "caution": "The crystal's structure or ground state is in some doubt; see the notes after the results.", "structure": {"cell": {"a": 6.286, "b": 10.877, "c": 11.71, "beta": 90.19}, "sites": [["Fe", "4e", 0, 0.0005, 0.25], ["Zr", "4e", 0, 0.3366, 0.25], ["Cl", "8f", 0.1466, 0.1677, 0.3698], ["Cl", "8f", 0.1738, 0.49, 0.3731], ["Cl", "8f", 0.175, 0.1577, 0.8698]], "relaxed_in": "r²SCAN+U+rVV10 (U = 2.5 eV on Fe)", "starting_structure": "a measured one from the Crystallography Open Database"}, "values": {"sites": {"Fe": {"Vzz_1e21_V_per_m2": 19.9, "asymmetry": 0.09}, "Zr": {"Vzz_1e21_V_per_m2": 0.91, "asymmetry": 0.08, "isotope": "91Zr", "quadrupole_coupling_size_MHz": 3.87, "highest_NQR_line_MHz": 1.16}, "Cl1": {"Vzz_1e21_V_per_m2": -6.24, "asymmetry": 0.33, "Vzz_axis": "at 90° to its shortest bond (to Fe)", "isotope": "35Cl", "quadrupole_coupling_size_MHz": 12.3, "highest_NQR_line_MHz": 6.28}, "Cl2": {"Vzz_1e21_V_per_m2": -5.76, "asymmetry": 0.29, "Vzz_axis": "at 84° to its shortest bond (to Zr)", "isotope": "35Cl", "quadrupole_coupling_size_MHz": 11.4, "highest_NQR_line_MHz": 5.77}, "Cl3": {"Vzz_1e21_V_per_m2": -6.08, "asymmetry": 0.36, "Vzz_axis": "at 89° to its shortest bond (to Fe)", "isotope": "35Cl", "quadrupole_coupling_size_MHz": 12.0, "highest_NQR_line_MHz": 6.14}}}, "ground_state": {"method": "r²SCAN+U+rVV10", "program": "dft", "energy_above_hull_meV_per_atom": 0, "magnetic_order": "antiferromagnetic", "kind_of_order_is_decided_in_this_method": false}, "notes_on_the_results": {"notes": ["By Löwdin's projections, Cl1's p orbital along the axis of Vzz holds 1.88 electrons, and the two across it 1.79 each on average; Cl2's p orbital along the axis of Vzz holds 1.87 electrons, and the two across it 1.78 each on average; Cl3's p orbital along the axis of Vzz holds 1.88 electrons, and the two across it 1.79 each on average. These counts move charge from anions to cations, so they compare only between sites with like neighbours, and to about 0.03 electron. In our tests an imbalance of under 0.2 electron followed the gradient poorly.", "The remaining notes are on the crystal's structure and ground state.", "The crystal's relaxation began in space group P-31c with 16 atoms in the primitive cell, and didn't keep that symmetry.", "The magnetic order is undecided, since the lowest states are too close to rank with confidence.", "The gap depends on the order: in r²SCAN+U+rVV10 and on the same k-points, another state, with a net moment of 4.0 μB per formula unit, has a gap that is 0.06 eV narrower.", "The electrons with a U may settle in several states, and this is the lowest that a search found in this cell."]}, "run_times": {"this_property": ["r²SCAN+U+rVV10 single point with electric field gradients (16 atoms, 108 k-points, spin-polarised): 62 s on 16 vCPUs (AMD EPYC).", "r²SCAN+U+rVV10 single point (16 atoms, 108 k-points, spin-polarised): 65 s on 16 vCPUs (AMD EPYC).", "Together these used 34 vCPU-minutes."]}}